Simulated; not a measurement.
{"formula": "SrCaTe2", "space_group": "P4/mmm", "property": "spin–orbit splittings at the band edges", "method": {"name": "r²SCAN with spin–orbit coupling", "program": "dft", "known_error": "In our tests on 11 semiconductors with no atom heavier than tellurium, r²SCAN's split-off energies were typically 5% under the measured ones (in Carrier and Wei, arXiv:cond-mat/0403409), while its gaps are usually too narrow, and its spin splittings have had only one test against measurement (Sakano et al., arXiv:1205.3005)."}, "notes": ["The bands, and so the gap, were made self-consistent with spin–orbit coupling, with no atom moved.", "The crystal has an inversion, which with time reversal keeps every level twofold, so no band's spins are split.", "The remaining notes are on the crystal's structure and ground state.", "The gap in r²SCAN+rVV10 is typically 20 to 30% too narrow, by our tests.", "With spin–orbit coupling a gap in r²SCAN+rVV10 is usually too narrow, so it needn't be nearer the real one than the gap without."], "caution": "The crystal's structure or ground state is in some doubt; see the notes after the results.", "structure": {"cell": {"a": 4.609, "c": 6.517}, "sites": [["Sr", "1a", 0, 0, 0], ["Ca", "1d", 0.5, 0.5, 0.5], ["Te", "1b", 0, 0, 0.5], ["Te", "1c", 0.5, 0.5, 0]], "relaxed_in": "r²SCAN+rVV10", "starting_structure": "a calculated one from the Alexandria database"}, "values": {"r²SCAN_gap_without_the_coupling_eV": 2.02, "r²SCAN_gap_with_the_coupling_eV": 1.75, "valence_top_at": "Γ", "conduction_bottom_at": "M", "valence_split_off_energy_eV": 0.86, "valence_spin_splitting_meV": 0, "valence_spin_splitting_coefficient_α_eV_Å": 0, "conduction_spin_splitting_meV": 0, "conduction_spin_splitting_coefficient_α_eV_Å": 0}, "ground_state": {"method": "r²SCAN+rVV10", "program": "dft", "energy_above_hull_meV_per_atom": 22, "magnetic_order": "none"}, "notes_on_the_results": {"notes": ["Without the coupling, the valence edge at Γ has three levels within 1.0 meV. With it, the second pair of levels there lies 3.6 meV lower than the first, and the third 862 meV lower. That fits one threefold level which the crystal field has split, with a split-off energy of 860 meV, though the levels' orbitals weren't examined.", "Without the coupling, the conduction edge isn't a threefold level that lies clear of the other bands, so it gets no split-off energy.", "The remaining notes are on the crystal's structure and ground state.", "Another structure of this formula, one from Alexandria in space group R-3m, lies 16 meV per atom below the crystal."]}, "run_times": {"this_property": ["r²SCAN single point, 2 runs (4 atoms): 5 s (64 k-points) and 7 s (256 k-points) on 4 vCPUs (AMD EPYC).", "r²SCAN single point with band energies, 3 runs (4 atoms, 64 k-points): from 5 s (bands at 7 k-points) to 10 s (bands at 66 k-points) on 4 vCPUs (AMD EPYC), summing to 21 s.", "r²SCAN+SOC single point with band energies (4 atoms, 64 k-points, with a search for the band edges over many further k-points): 9 s on 16 vCPUs (AMD EPYC).", "Together these used 4.6 vCPU-minutes."]}}